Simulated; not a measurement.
{"formula": "C7H7BBr2O4", "space_group": "P-1", "property": "band gap", "method": {"name": "HSE06, without phonons or spin–orbit coupling, but for the values that name the coupling", "program": "dft", "known_error": ""}, "notes": ["Coordinates of k are in the reciprocal axes of the conventional cell."], "structure": {"cell": {"a": 6.861, "b": 8.291, "c": 9.45, "alpha": 88.23, "beta": 79.36, "gamma": 71}, "sites": [["C", "2i", 0.1716, 0.2711, 0.0658], ["C", "2i", 0.1728, 0.1981, 0.2], ["C", "2i", 0.2164, 0.1675, 0.9427], ["C", "2i", 0.2213, 0.0193, 0.2085], ["C", "2i", 0.2367, 0.946, 0.3496], ["C", "2i", 0.2595, 0.9922, 0.9485], ["C", "2i", 0.2617, 0.9202, 0.0826], ["H", "2i", 0.1372, 0.4077, 0.0559], ["H", "2i", 0.1861, 0.685, 0.613], ["H", "2i", 0.1917, 0.4791, 0.4485], ["H", "2i", 0.2577, 0.809, 0.3592], ["H", "2i", 0.2908, 0.9141, 0.8517], ["H", "2i", 0.3127, 0.8841, 0.5905], ["H", "2i", 0.4826, 0.7238, 0.6409], ["B", "2i", 0.1111, 0.3178, 0.3405], ["O", "2i", 0.0887, 0.6309, 0.5822], ["O", "2i", 0.2284, 0.0327, 0.4549], ["O", "2i", 0.2514, 0.3908, 0.3702], ["O", "2i", 0.3317, 0.7851, 0.6521], ["Br", "2i", 0.2216, 0.2668, 0.7596], ["Br", "2i", 0.3322, 0.6794, 0.0864]], "relaxed_in": "r²SCAN+rVV10", "starting_structure": "a measured one from the Crystallography Open Database"}, "values": {"band_gap_eV": 3.45, "gap_type": "indirect, but nearly direct", "valence_top_at": "zone-boundary point k = (0, 0, 0.5)", "conduction_bottom_at": "Γ", "least_direct_gap_eV": 3.47, "least_direct_gap_at": "Γ", "band_gap_with_spin_orbit_eV": 3.43}, "ground_state": {"method": "r²SCAN+rVV10", "program": "dft", "energy_above_hull_meV_per_atom": 251, "band_gap_eV": 2.65, "magnetic_order": "none"}, "notes_on_the_results": {"notes": ["The gap with spin–orbit coupling is HSE06's, less the 0.02 eV that the coupling takes from the gap in r²SCAN on this structure.", "The remaining notes are on the crystal's structure and ground state.", "Its volume ends 6% smaller than in the measured structure from which it began. The calculation leaves out thermal and zero-point expansion."]}, "run_times": {"this_property": ["HSE06 single point with band energies (42 atoms, 24 k-points, bands at 4 k-points): 25 s on 32 vCPUs (AMD EPYC).", "r²SCAN single point, 2 runs (42 atoms): 7 s (24 k-points) and 16 s (90 k-points) on 16 vCPUs (AMD EPYC).", "r²SCAN single point with band energies, 2 runs (42 atoms, 24 k-points): 11 s (bands at 15 k-points) and 18 s (bands at 93 k-points) on 16 vCPUs (AMD EPYC).", "r²SCAN+SOC single point with band energies (42 atoms, 24 k-points, with a search for the band edges over many further k-points): 22 s on 16 vCPUs (AMD EPYC).", "Together these used 33 vCPU-minutes.", "Of these, the runs added for a study of the band edges with spin–orbit coupling (methods run: r²SCAN, r²SCAN+SOC) used 20 vCPU-minutes.", "A calculation may also rest on runs that weren't added for it."]}}